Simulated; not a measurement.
{"formula": "RbDyZnTe3", "space_group": "Cmcm", "property": "lattice thermal conductivity", "of": {"temperature_K": 300}, "method": {"name": "the phonons' Boltzmann equation with three-phonon, four-phonon and isotope scattering, and wave-like tunnelling between branches, on forces from r²SCAN+rVV10", "program": "Our DFT code, phono3py 4.13 and FourPhonon 1.3, with our own scripts for the force constants", "known_error": "In our test of r²SCAN near 300 K on 44 crystals that are bonded in three dimensions, it lay typically 13% above single crystals' measured values and 50% above polycrystals', and one in ten was off by a factor of 2."}, "notes": ["The crystal is taken as perfectly ordered, and any mixing of its elements on one kind of site, as in a solid solution, would usually lower the conductivity, and greatly if their masses differ widely.", "The conductivity is a mean over directions, for the perfect lattice as it is at 0 K, whether or not that survives to this temperature.", "The force constants were fitted to the forces in 118 randomly displaced supercells, with Born charges found by perturbation theory in our DFT code with r²SCAN.", "The strongest bonds set the cubic forces' share, which says little of a loosely held atom.", "The carriers' medians are weighted by the heat that each mode carries, and that of the free path needn't be the product of the other two. These medians follow whichever modes still carry the heat, so more scattering can raise them.", "The carriers' speed along a direction is only its part that way, and the figures that name no direction are of the mean.", "Branches are counted from the lowest at each wavevector.", "The phonons' mesh has 750 wavevectors, and a listed mode's share of the heat is that of all its equivalent wavevectors together. The modes nearest Γ also stand for the longer waves that the mesh misses, so their shares, and those of the lowest frequencies, depend on the mesh.", "Tunnelling between branches is in the conductivity, and is left out of the shares of the heat and of the medians.", "The 4f levels of Dy, which scatter phonons and hold heat in a real crystal, are left out.", "An element's sites are numbered in the order in which the structure lists them.", "Wavevectors q are in the reciprocal axes of the conventional cell. After ≡ comes the shortest equivalent one.", "Our tests of these vibrations against measurement had no crystal with a partly filled 4f shell in the core.", "The values leave out spin–orbit coupling.", "The remaining notes are on the crystal's structure and ground state.", "Dy is calculated as trivalent, with its 4f electrons held in the core, so their moment and levels are left out. Its PAW file is pslibrary's, regenerated with an added f projector that was set by agreement with VASP.", "The gap in r²SCAN+rVV10 is typically 20 to 30% too narrow, by our tests.", "With spin–orbit coupling a gap in r²SCAN+rVV10 is usually too narrow, so it needn't be nearer the real one than the gap without.", "The ground state's values with spin–orbit coupling are our DFT code's without it, plus the changes that VASP finds in r²SCAN, since our DFT code can't add it with our PAW files that hold 4f electrons in the core."], "caution": "Some of these results are doubtful; see the notes after them.", "structure": {"cell": {"a": 4.369, "b": 15.958, "c": 11.58}, "sites": [["Rb", "4c", 0, 0.2525, 0.25], ["Dy", "4a", 0, 0, 0], ["Zn", "4c", 0, 0.5389, 0.25], ["Te", "4c", 0, 0.9357, 0.25], ["Te", "8f", 0, 0.3716, 0.5591]], "relaxed_in": "r²SCAN+rVV10", "starting_structure": "a calculated one from the Open Quantum Materials Database"}, "values": {"conductivity_W_per_m_K": 1.1, "conductivity_by_axis_W_per_m_K": {"a": 2.0, "b": 0.41, "c": 1.1}, "isotopically_pure_conductivity_W_per_m_K": 1.2, "conductivity_in_100_nm_grains_W_per_m_K": 0.93, "conductivity_by_axis_within_one_100_nm_grain_W_per_m_K": {"a": 1.6, "b": 0.33, "c": 0.9}, "frequency_below_which_heat_is_carried_in_100_nm_grains_cm-1": {"50%": 36, "90%": 88}, "percent_of_heat_by_the_lowest_three_branches_in_100_nm_grains": 50, "lattice_thermal_diffusivity_mm2_per_s": 0.96, "isochoric_heat_capacity_MJ_per_m3_K": 1.2, "heat_carriers": {"median_free_path_nm": 16, "median_speed_km_per_s": 1.4, "median_lifetime_ps": 11, "percent_of_heat_capacity_that_carries_half_the_heat": 2.3}, "heat_carriers_along_the_best_direction": {"median_speed_km_per_s": 1.3, "median_lifetime_ps": 11, "percent_of_heat_capacity_that_carries_half_the_heat": 1.5}, "heat_carriers_along_the_worst_direction": {"median_speed_km_per_s": 0.83, "median_lifetime_ps": 16, "percent_of_heat_capacity_that_carries_half_the_heat": 0.34}, "frequency_below_which_heat_is_carried_cm-1": {"50%": 33, "90%": 81}, "percent_of_heat_by_frequency_cm-1": {"0 to 20": 26, "20 to 40": 39, "40 to 60": 16, "60 to 80": 8, "80 to 100": 4, "100 to 120": 2, "over 120": 4}, "percent_of_heat_by_branch": {"1": 18, "2": 20, "3": 19, "4": 9, "5": 9, "6": 2, "7 to 36": 23}, "modes_that_carry_the_most_heat": [{"branch": 3, "at": "q = (1/15, 0, 0)", "equivalent_wavevectors": 2, "frequency_cm-1": 16, "speed_km_per_s": 3.1, "lifetime_ps": 88, "percent_of_heat": 4.3}, {"branch": 3, "at": "q = (0, 1/5, 0)", "equivalent_wavevectors": 2, "frequency_cm-1": 9, "speed_km_per_s": 2.1, "lifetime_ps": 81, "percent_of_heat": 1.4}, {"branch": 3, "at": "q = (1/15, 1/5, 0)", "equivalent_wavevectors": 4, "frequency_cm-1": 19, "speed_km_per_s": 2.9, "lifetime_ps": 20, "percent_of_heat": 1.3}, {"branch": 2, "at": "q = (1/15, 0, 1/5)", "equivalent_wavevectors": 4, "frequency_cm-1": 16, "speed_km_per_s": 1.9, "lifetime_ps": 39, "percent_of_heat": 1.3}, {"branch": 4, "at": "q = (2/15, 1/5, 1/5)", "equivalent_wavevectors": 8, "frequency_cm-1": 36, "speed_km_per_s": 2.5, "lifetime_ps": 16, "percent_of_heat": 1.2}, {"branch": 2, "at": "q = (1/15, 1/5, 1/5)", "equivalent_wavevectors": 8, "frequency_cm-1": 17, "speed_km_per_s": 1.8, "lifetime_ps": 24, "percent_of_heat": 1.2}, {"branch": 2, "at": "q = (1/15, 0, 0)", "equivalent_wavevectors": 2, "frequency_cm-1": 9, "speed_km_per_s": 1.8, "lifetime_ps": 71, "percent_of_heat": 1.1}, {"branch": 4, "at": "q = (2/15, 0, 1/5)", "equivalent_wavevectors": 4, "frequency_cm-1": 36, "speed_km_per_s": 2.8, "lifetime_ps": 22, "percent_of_heat": 1.1}], "heat_capacity_weighted_anharmonic_linewidth_percent_of_frequency": 2.3, "cubic_forces_at_classical_thermal_displacements_percent_of_harmonic": 22, "four_phonon_percent_of_heat_carrying_phonons_scattering": 12, "tunnelling_percent_of_conductivity": 7}, "ground_state": {"method": "r²SCAN+rVV10", "program": "our DFT code", "energy_above_hull_meV_per_atom": 0, "magnetic_order_without_4f_moments": "none"}, "notes_on_the_results": {"notes": ["The conductivity would be 14% higher without four-phonon scattering, and 2% lower in the relaxation-time approximation.", "Our own correction for the longest sound waves, which phono3py's mesh samples poorly, gives 8% of the conductivity.", "The grains' walls are taken to scatter every phonon. The conductivity in grains includes 0.09 W/(m K) of tunnelling, which was calculated again with the walls' scattering added to the modes' widths. The values by axis within one grain include tunnelling.", "Tunnelling isn't calculated again for the mean values without four-phonon scattering and with one isotope of each element, but is held at 0.08 W/(m K).", "By the fitted force constants, the lowest optical mode at Γ is 27 cm⁻¹, with 44% of its kinetic energy on Te (33% on Te2 and 11% on Te1), 32% on Dy and 23% on Rb; and the lowest mode of the waves that double the cell, at the zone-boundary point q = (1, 0, 0) ≡ (0, 1, 0), is 11 cm⁻¹, moving the atoms mostly along c, with 53% of its kinetic energy on Te (33% on Te2 and 20% on Te1), 29% on Dy and 11% on Rb. Under 40 cm⁻¹ the fit can be off by tens of cm⁻¹, and can hide a weak instability. A mode can be low because its atoms are heavy, so these shares needn't show which atom is held most loosely.", "A separate calculation of its harmonic spectrum, by frozen waves, found no imaginary mode at its own wavevectors.", "The remaining notes are on the crystal's structure and ground state.", "The ground state's band edges weren't searched for again with spin–orbit coupling, so its gap with that may be too wide."]}, "run_times": {"this_property": ["Drawing of randomly displaced supercells: 2 s on 4 vCPUs (AMD EPYC).", "Our DFT code, r²SCAN+rVV10 single point, 122 runs: from 10 s (36 atoms, 2×2×2 k-mesh) to 55 s (60 atoms, 12 k-points) on 16 vCPUs, summing to 44 min.", "Our DFT code, r²SCAN DFPT permittivity and Born charges with their ground state (12 atoms, 48 k-points, 768-point k-mesh for the field's response in a reduced basis): 7.0 min on 16 vCPUs (AMD EPYC).", "phono3py and FourPhonon, phonon Boltzmann transport with three-phonon scattering and randomly sampled four-phonon processes, after a fit of force constants to given forces (12 atoms, 750 three-phonon q-points): 4.3 min on 16 vCPUs (AMD EPYC).", "Together these used 15 vCPU-hours."]}}